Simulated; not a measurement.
{"formula": "SrFe2Ge2", "space_group": "C2/m", "property": "magnetic moments under pressure", "method": {"name": "r²SCAN, from cells of slightly less and more volume with the shape and atoms relaxed, at 0 K", "program": "dft", "known_error": "In our tests of r²SCAN on three strongly magnetic metals, the net moment's fall with pressure was within 12% of the measured one in two of them, but three times too small in YFe₂, and in 29 crystals whose d ln m/d ln V was 1 or more, another meta-GGA found no magnetic order in half, and typically differed by a factor of two in the rest."}, "notes": ["The remaining notes are on the crystal's structure and ground state.", "r²SCAN puts the magnetic metals Cr, Fe and Co too low in energy beside many of their compounds, so one that has been made can seem unstable, most of all where that element is among its competing phases.", "r²SCAN can give a metal moments that are too large, or that the real one lacks, and can choose the wrong order."], "caution": "The crystal's structure or ground state is in some doubt; see the notes after the results.", "values": {"log_moment_slope_with_log_volume": 0.62, "hydrostatic_bulk_modulus_GPa": 67.2}, "structure": {"cell": {"a": 11.758, "b": 4.076, "c": 4.111, "beta": 108.71}, "sites": [["Sr", "2a", 0, 0, 0], ["Fe", "4i", 0.2488, 0, 0.7768], ["Ge", "4i", 0.3723, 0, 0.3905]], "relaxed_in": "r²SCAN", "starting_structure": "a calculated one from the Alexandria database"}, "ground_state": {"method": "r²SCAN", "program": "dft", "energy_above_hull_meV_per_atom": 91, "magnetic_order": "antiferromagnetic"}, "notes_on_the_results": {"notes": ["With 2% less and more volume (steps of 0.02 in ln V), and the shape and atoms relaxed, in the same magnetic order, the pressure changes by +1.42 and −1.27 GPa, which is a bulk modulus of 67.2 GPa. Each 1% of volume changes a by 0.41%, b by 0.29% and c by 0.29%, and the angles too.", "The integral of the spin density's size, which is 1.25 μB per atom, changes by −1.30% when squeezed and by +1.18% when stretched, so d ln m/d ln V is 0.62.", "The remaining notes are on the crystal's structure and ground state.", "The crystal's relaxation began in space group I4/mmm with 5 atoms in the primitive cell, and didn't keep that symmetry.", "Against the structure on which the magnetic orders were first compared, the lowest one's relaxation strains the crystal by up to 2.0% and shifts atoms by up to 0.12 Å."]}, "run_times": {"this_property": ["r²SCAN relaxation in a fixed cell, 9 runs (10 atoms, 540 k-points, spin-polarised): from 34 s to 85 s (both of those: 5 steps) on 16 vCPUs, summing to 8.2 min."]}}